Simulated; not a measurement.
{"reaction": "GaF3 + H2S → GaF2(SH) + HF", "what": "Exchange of F in gallium trifluoride with H2S, in the gas", "ligands": {"SH": "sulfanyl"}, "about": "Each species is calculated as one uncharged molecule in vacuum, in its lowest form found, whatever its form in a real solid, liquid or vapour. Molecules are chosen to fill series, and some have never been made.", "series": ["Exchange of F in MF3 with H2S, in the gas", "Exchange of X in GaX3 with H2S, in the gas", "Exchange of F in GaF3 with a co-reactant, in the gas"], "method": {"program": "The DFT code, in Gaussian basis sets, with all electrons and scalar relativity (X2C).", "structures": "Shapes, conformers and spins were searched with the learned potential OrbMol-v2. The lowest few of each spin were then relaxed in PBE0-D3(BJ), which also gave the harmonic vibrations. That used x2c-TZVPPall on C and H, and the energies' basis on other atoms.", "energies": "Single points on those structures, each with a search for lower electronic states, in x2c-TZVPPall (quadruple zeta from K on) with added diffuse functions, and with no counterpoise correction. Open shells are unrestricted, and so is a singlet where that lowers it. Each species has the spin that is lowest in ωB97M-V, which is the main method. ωB97M(2) is a double hybrid.", "CCSD(T)": "On restricted Hartree–Fock orbitals, in x2c-TZVPPall, plus MP2's change on going to x2c-QZVPPall with added diffuse functions. Hf to Hg instead have cc-pwCVTZ-PP and cc-pwCVQZ-PP, with core potentials. The valence is correlated, with any shells just under it, and the rest is frozen. It isn't extrapolated to a complete basis.", "thermal_terms": "An ideal gas at 1 bar, of rigid rotors with PBE0-D3(BJ)'s unscaled harmonic vibrations. The entropy of modes under about 100 cm⁻¹ is damped by Grimme's formula. Only one conformer counts, so entropies and free energies of floppy molecules are rough. All the methods share these terms, and the spin–orbit shift.", "charges_and_bond_orders": "Intrinsic charges and spin populations come from the DFT code's own form of intrinsic atomic orbitals, and bond orders are Wiberg–Mayer indices in similar orbitals.", "spin_orbit_coupling": "Only degenerate radicals' first-order lowering is counted, from their PBE0 orbitals, or for a free atom from the DFT code's built-in PBE atom."}, "check_against_measurements": "This reaction counts as unchecked, as the check had too few cases like it. On 30 measured exchange enthalpies (nearly all the mean, per ligand, of replacing all of a centre's halides, methyls or hydrides with HF or water), ωB97M-V is off by a mean of 5 kJ/mol (11%), and passes the marks that were set beforehand.", "check_of_the_search": "Of 139 random reactions that were searched again, with 2.5 times the effort and other random starts, 0 of 263 species and 2 of 32 saddles came out over 4 kJ/mol lower. The largest fall in a barrier was 41 kJ/mol (13%). The reaction enthalpies moved by a mean of 0.1 kJ/mol (0.04%). That leaves out 1 whose repeat hadn't ended.", "products_less_reactants": {"enthalpy_at_298_K_kJ_per_mol": {"ωB97M-V": -23.4, "PBE0-D3(BJ)": -29.8, "r²SCAN-D4": -22.9, "ωB97M(2)": -22.1, "CCSD(T)": -24.9}, "agreement": "The 5 values agree on its sign. They span 8 kJ/mol, or 33% of ωB97M-V's.", "its_parts_kJ_per_mol": {"ωB97M-V electronic energy": -29.0, "spin–orbit shift": 0.0, "PBE0-D3(BJ) zero-point energy": 4.5, "heating to 298 K": 1.1}, "PBE0-D3(BJ)_entropy_at_298_K_J_per_mol_K": 3, "ωB97M-V_Gibbs_energy_at_1_bar_kJ_per_mol": {"298 K": -24, "500 K": -25, "700 K": -27}, "D3(BJ)_dispersion's_part_of_PBE0's_value_kJ_per_mol": -2.5}, "barrier": {"path": "One step, in the reactant's spin, in which one molecule of the co-reactant binds to the centre, and passes a hydrogen to the leaving ligand's donor atom. No other mechanism was searched, and one may be faster. Any complex of the two reactants isn't calculated here. Where a Lewis acid meets a base such as NH3 or H2O, the barrier from their complex can be higher by 100 kJ/mol or more.", "search": "It's the lowest found in 16 tries with the learned potential OrbMol-v2, refined in PBE0-D3(BJ). It was followed downhill to both sides in PBE0-D3(BJ) too.", "check_against_measurements": "This kind of step is unchecked, as the check had no such case. A check on 9 measured activation energies (of β-hydride elimination from alkyls of B, Al and Ga, and of the decay of SiH4, Si2H6 and GeH4) missed its marks, as only 5 gave a saddle in PBE0. With ωB97M-V added for such saddles, 9 of the same cases give one, and ωB97M-V is off by a mean of 10 kJ/mol (6.3%), and most on Si2H6, whose saddle lies under its products. Its changes between like molecules are 83% off, and too few are clear for a verdict.", "notes": ["The saddle lies below the separate reactants, which first bind to each other.", "In enthalpy the saddle lies below the separate products, so parting those takes more than this barrier."], "from_the_separate_reactants_to_the_saddle_without_tunnelling": {"enthalpy_at_298_K_kJ_per_mol": {"ωB97M-V": -30.0, "PBE0-D3(BJ)": -43.0, "r²SCAN-D4": -50.3, "ωB97M(2)": -26.8, "CCSD(T)": -25.7}, "agreement": "The 5 values agree on its sign. They span 25 kJ/mol, or 82% of ωB97M-V's.", "its_parts_kJ_per_mol": {"ωB97M-V electronic energy": -27.1, "spin–orbit shift": 0.0, "PBE0-D3(BJ) zero-point energy": 1.7, "heating to 298 K": -4.6}, "PBE0-D3(BJ)_entropy_at_298_K_J_per_mol_K": -141, "ωB97M-V_Gibbs_energy_at_1_bar_kJ_per_mol": {"298 K": 12, "500 K": 41, "700 K": 70}, "D3(BJ)_dispersion's_part_of_PBE0's_value_kJ_per_mol": -6.6}, "saddle_in_PBE0-D3(BJ)": {"imaginary_wavenumber_cm⁻¹": 824, "breaking": [{"bond": "S–H", "length_Å": 1.582, "order": 0.57}, {"bond": "Ga–F", "length_Å": 1.909, "order": 0.4}], "forming": [{"bond": "F–H", "length_Å": 1.249, "order": 0.29}, {"bond": "Ga–S", "length_Å": 2.333, "order": 0.67}], "moving_hydrogen's_intrinsic_charge_e": 0.31, "centre's_intrinsic_charge_e": 1.36, "atoms_Å": "Ga 0.000 0.000 0.000; F 0.050 1.578 -0.710; F 1.126 -0.454 1.228; F -1.780 -0.420 0.547; S -0.607 -1.686 -1.495; H -1.655 -1.215 -0.408; H -1.037 -0.787 -2.399"}}, "rates": {"method": "Transition-state theory for this one path, with no tunnelling or recrossing, for a free precursor molecule in 100 Pa of the co-reactant. It's capped where the step or its reverse would outrun the collisions of hard spheres 5 Å across. Where the two bind by over about 90 kJ/mol, most of the precursor can be held as their complex, and reacts more slowly than this. It's the forward rate alone, in the high-pressure limit, so a small molecule at a reactor's pressure can be far slower, and a surface far faster. The rates aren't checked against measurements, and an error of 10 kJ/mol changes one 8-fold at 300 °C. The methods share their entropies, whose error can be tenfold too, and isn't in the spread.", "200 °C": {"log10_of_the_rate_per_s": {"ωB97M-V": 5.9, "PBE0-D3(BJ)": 6.9, "r²SCAN-D4": 6.9, "ωB97M(2)": 5.5, "CCSD(T)": 5.4}, "spread_across_methods_in_powers_of_ten": 1.5, "at the cap that the reactants' meeting sets": ["PBE0-D3(BJ)", "r²SCAN-D4"], "in_ωB97M-V": {"set_by": "the saddle", "ΔH_kJ_per_mol": -29, "log10_of_the_prefactor_of_exp(−ΔH/RT)_per_s": 2.6}}, "300 °C": {"log10_of_the_rate_per_s": {"ωB97M-V": 5.4, "PBE0-D3(BJ)": 6.6, "r²SCAN-D4": 6.8, "ωB97M(2)": 5.1, "CCSD(T)": 5.0}, "spread_across_methods_in_powers_of_ten": 1.8, "at the cap that the reactants' meeting sets": ["r²SCAN-D4"], "in_ωB97M-V": {"set_by": "the saddle", "ΔH_kJ_per_mol": -29, "log10_of_the_prefactor_of_exp(−ΔH/RT)_per_s": 2.8}}, "400 °C": {"log10_of_the_rate_per_s": {"ωB97M-V": 5.0, "PBE0-D3(BJ)": 6.0, "r²SCAN-D4": 6.6, "ωB97M(2)": 4.8, "CCSD(T)": 4.7}, "spread_across_methods_in_powers_of_ten": 1.9, "in_ωB97M-V": {"set_by": "the saddle", "ΔH_kJ_per_mol": -28, "log10_of_the_prefactor_of_exp(−ΔH/RT)_per_s": 2.9}}}, "species": [{"species": "GaF3", "name": "gallium trifluoride", "formula": "F3Ga", "spin": "singlet", "starts_relaxed": {"by the learned potential": 16, "by DFT, until clearly higher": 3}, "in_PBE0-D3(BJ)": {"bonds_to_the_centre": [{"ligand": "F", "count": 3, "distances_Å": {"Ga–F": 1.715}, "bond_order": 0.74, "relaxed_force_constant_N_per_m": 473, "ligand's_intrinsic_charge_e": -0.54}], "angles_degrees": {"F–Ga–F": [120]}, "centre's_charge_e": {"intrinsic": 1.61, "Bader": 2.08}, "dipole_moment_D": 0.01, "highest_filled_level_eV": -11.87, "orbital_gap_eV": 9.35, "zero_point_energy_kJ_per_mol": 16.5, "entropy_at_298_K_J_per_mol_K": 292, "strongest_harmonic_infrared_bands_[cm⁻¹,km/mol]": [[185, 59], [200, 58], [757, 224]], "atoms_Å": "Ga 0.000 0.000 0.000; F 0.340 1.024 -1.333; F 1.216 -0.320 1.166; F -1.557 -0.701 0.165"}}, {"species": "H2S", "name": "hydrogen sulfide", "formula": "H2S", "smiles": "S", "spin": "singlet"}, {"species": "GaF2(SH)", "name": "difluoro(sulfanyl)gallium", "formula": "HF2GaS", "spin": "singlet", "starts_relaxed": {"by the learned potential": 24, "by DFT, until clearly higher": 3}, "in_PBE0-D3(BJ)": {"bonds_to_the_centre": [{"ligand": "F", "count": 2, "distances_Å": {"Ga–F": 1.728}, "bond_order": 0.71, "relaxed_force_constant_N_per_m": 441, "ligand's_intrinsic_charge_e": -0.55}, {"ligand": "SH", "count": 1, "distances_Å": {"Ga–S": 2.152}, "bond_order": 1.14, "relaxed_force_constant_N_per_m": 249, "ligand's_intrinsic_charge_e": -0.14}], "angles_degrees": {"F–Ga–F": [115], "F–Ga–S": [122, 123]}, "centre's_charge_e": {"intrinsic": 1.25, "Bader": 1.78}, "dipole_moment_D": 2.34, "highest_filled_level_eV": -8.66, "orbital_gap_eV": 6.79, "zero_point_energy_kJ_per_mol": 36.1, "entropy_at_298_K_J_per_mol_K": 328, "strongest_harmonic_infrared_bands_[cm⁻¹,km/mol]": [[174, 29], [192, 32], [693, 87], [720, 99], [746, 17]], "atoms_Å": "Ga 0.000 0.000 0.000; F 0.569 -1.403 -0.832; F 1.139 1.300 0.090; S -1.972 0.112 0.856; H -1.752 1.363 1.297"}}, {"species": "HF", "name": "hydrogen fluoride", "formula": "HF", "smiles": "F", "spin": "singlet"}], "run_times": ["search over shapes, conformers and spins, with the learned potential OrbMol-v2, 4 runs (2 to 5 atoms): 10 to 29 s each on 4 vCPUs (AMD EPYC).", "PBE0-D3(BJ) relaxations and vibrations, in the DFT code, 4 runs (2 to 5 atoms): 4 to 155 s each on 4 vCPUs (AMD EPYC).", "single points in four functionals, with PBE0's charges and bond orders, in the DFT code, 5 runs (2 to 7 atoms): 9 to 57 s each on 4 vCPUs (AMD EPYC).", "CCSD(T) in a triple-zeta basis, and MP2 in a quadruple-zeta one, in the DFT code, 3 runs (4 to 7 atoms): 7 to 40 s each on 8 vCPUs (AMD EPYC).", "CCSD(T) in a triple-zeta basis, and MP2 in a quadruple-zeta one, in the DFT code, 2 runs (2 to 3 atoms): 3 to 7 s each on 4 vCPUs (AMD EPYC).", "search for the saddle point, with the learned potential OrbMol-v2 (7 atoms): 82 s on 4 vCPUs (AMD EPYC).", "PBE0-D3(BJ) saddle search and vibrations, in the DFT code (7 atoms): 211 s on 4 vCPUs (AMD EPYC)."]}